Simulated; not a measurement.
{"formula": "Y5Sc4", "space_group": "P6_3/mcm", "property": "orbital make-up of the electronic states", "method": {"name": "r²SCAN, with Löwdin's projections of the states", "program": "our DFT code", "known_error": "In our tests on 61 crystals, our DFT code and VASP agreed within 0.05 eV on a centre and 1 point on a share nine times in ten, but another choice of orbitals often changes a share by 10 to 60% of itself, and typically moves a centre by 0.1 eV, or by 0.3 for an early metal's d and 0.7 for a metal's p."}, "notes": ["Our DFT code projects the states on free atoms' orbitals, made orthogonal by Löwdin's method, and our own script averages over energy, so counts and shares are approximate.", "A shell's centre is the mean energy of the middle 80% of its filled states, over all its element's atoms, and its marks are the means around their 10% and 90% points. Its count includes its share of the bonds, so a formally empty shell has one too.", "Energies are from the Fermi level, and states are counted down to −17 eV. A shell may have gaps between its marks, so its centre is a mean and needn't be a level. Weight in a distant band can pull a mark far out, and the centre too.", "Densities of states are of both spins, and are converged to about 5%, except beside narrow peaks and in dips. Those at the Fermi level are averaged over about 0.1 eV, so beside a steep edge they take in its tail.", "The rest of the states lies in shells that aren't named, such as most elements' outer s, or in no orbital, as between the atoms. Most metals' empty p shells aren't projected on, so their neighbours' counts and shares take in part of that weight.", "The d shells of Y and Sc are wide enough to take in part of the neighbours' states, so their weight in the filled states and at the Fermi level can be too high."], "structure": {"cell": {"a": 9.457, "c": 6.771}, "sites": [["Y", "4d", "1/3", "2/3", 0], ["Y", "6g", 0.2963, 0, 0.25], ["Sc", "2b", 0, 0, 0], ["Sc", "6g", 0.6402, 0, 0.25]], "relaxed_in": "r²SCAN", "starting_structure": "a calculated one from the Alexandria database"}, "values": {"filled_shells": {"Y 4d": {"electrons_per_atom": 2.2, "centre_eV": -0.89, "lower_mark_eV": -2.0, "upper_mark_eV": -0.2}, "Sc 3d": {"electrons_per_atom": 1.7, "centre_eV": -0.74, "lower_mark_eV": -1.7, "upper_mark_eV": -0.2}}, "states_at_the_fermi_level_per_eV_per_atom": 1.02, "mean_states_per_eV_per_atom_in_ranges_from_the_fermi_level": {"−1.5 to 0 eV": 1.27, "−0.3 to 0 eV": 1.33, "0 to 0.3 eV": 1.29, "0 to 1.5 eV": 1.52}, "shares_at_the_fermi_level_percent": {"Y 4d": 53, "Sc 3d": 35, "the rest": 12}, "states_at_the_fermi_level_per_eV_per_atom_of_its_element": {"Y 4d": 0.97, "Sc 3d": 0.8}}, "ground_state": {"method": "r²SCAN", "program": "our DFT code", "energy_above_hull_meV_per_atom": 79, "magnetic_order": "none"}, "notes_on_the_results": {"notes": ["Within 1.5 eV of the Fermi level the density of states, per eV and atom and averaged over about 0.1 eV, is highest (2.44) at +1.45 eV. Within 1.5 eV of the Fermi level it is lowest (0.67) at −1.00 eV."]}, "run_times": {"this_property": ["Our DFT code, r²SCAN single point with density of states (18 atoms, 150 k-points, 640-point k-mesh for the density of states): 31 s on 16 vCPUs (Intel Xeon)."]}}